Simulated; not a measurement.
{"formula": "SrCaNp2O8", "space_group": "C2/m", "property": "magnetic ordering temperature, exchange couplings and magnons", "method": {"name": "r²SCAN+U (U = 1 eV on Np) fit to collinear orders' energies, with a classical Monte Carlo", "program": "The DFT code and UppASD 6.0.2", "known_error": "Our tests had too few crystals with such spins to give its error."}, "notes": ["These values belong to the calculated collinear order, which may well not be the real one, and another order would have others.", "The couplings are from the energies of collinear orders, with the relaxed crystal held. 16 runs were made, in cells of up to 24 atoms. The k-meshes have 30 to 64 points.", "The Curie–Weiss temperature is much rougher than an ordering temperature, and can have the wrong sign where couplings compete.", "With the same couplings, quantum spins S would have mean-field and Curie–Weiss temperatures (S + 1)/S times as large as these classical ones.", "With a U the couplings and magnons may still be too strong. Classical spins order too low, which can hide that in the temperature.", "The remaining notes are on the crystal's structure and ground state.", "The ground state's moments on neptunium are the spins alone, without the orbital moments that spin–orbit coupling brings. The real moments on neptunium, and their order, may be quite different, or they may vanish.", "An order of f orbitals can distort a crystal far more here than it really does.", "With spin–orbit coupling a gap in r²SCAN+U is usually too narrow, so it needn't be nearer the real one than the gap without.", "r²SCAN+U can choose the wrong magnetic order, or give one to a crystal that really has none."], "caution": "Some of these results are doubtful; see the notes after them.", "values": {"neel_temperature_K": null}, "structure": {"cell": {"a": 6.404, "b": 4.185, "c": 12.056, "beta": 99.01}, "sites": [["Sr", "2a", 0, 0, 0], ["Ca", "2d", 0, 0.5, 0.5], ["Np", "4i", 0.251, 0, 0.7424], ["O", "4i", 0.058, 0, 0.2169], ["O", "4i", 0.1828, 0, 0.5796], ["O", "4i", 0.3215, 0, 0.9062], ["O", "4i", 0.4384, 0, 0.2993]], "relaxed_in": "r²SCAN+U (U = 1 eV on Np)", "starting_structure": "a calculated one, made by putting other elements into a structure from the Materials Project or the Crystallography Open Database and relaxing it with the learned potential PET-OMat"}, "ground_state": {"method": "r²SCAN+U", "program": "dft", "energy_above_hull_meV_per_atom": 48, "magnetic_order": "antiferromagnetic", "kind_of_order_is_decided_in_this_method": false}, "notes_on_the_results": {"notes": ["Because of the f moments of Np, none of the figures below is given as a value.", "They are fitted to E = −Σ J e·e over pairs of unit vectors, so a positive J favours parallel spins. There are 7 couplings, out to 7.1 Å, which take in those of longer bonds. Of the couplings, 1 is too small to tell from none, and taken as none. The fit has no separate term for 2 bonds within that reach, the shortest at 6.40 Å, so their couplings are either missing or taken in by others. The model lacks a coupling between spins two steps apart along a row of neighbours, at 7.7 Å, which no order in a merely doubled cell can show. The fit misses the energies by 0.00 meV per spin, where those energies span 3.2 meV per spin. The spins are Np 1.0 μB, by the orders' net moments. Spin–orbit coupling is left out, and the functional describes the f moments of Np badly, so what follows may be far from the truth.", "The chief couplings in meV, each with the first atom's number of such neighbours and how their spins lie: Np–Np +0.77 (4 at 3.83 Å, parallel), −0.11 (2 at 4.18 Å, parallel), −0.05 (1 at 6.21 Å, opposed), −0.01 (2 at 6.21 Å, opposed), −0.05 (1 at 6.52 Å, opposed), 0.00 (2 at 6.56 Å, opposed).", "All of one atom's couplings add up to: Np +3.01 meV. In such a sum each counts as positive where it favours this order. In the model, parallel spins lie 0.14 meV per spin above this order, with the structure held.", "In the model this order is stable against every small turn, so no spiral, canting or other order lies lower. But the coupling that the model lacks, two steps along a row, can turn such an order into a spiral, and usually lowers the ordering temperature. So a spiral isn't ruled out for the crystal.", "In a classical Monte Carlo (UppASD) it orders at 6.8 K, against 12 K in mean field. The Curie–Weiss temperature is +11 K for these classical spins.", "Magnons, by UppASD's linear spin-wave theory without anisotropy: their band is 13 meV wide, and long waves travel at 0.65 km/s in the fastest direction and 0.25 in the slowest.", "The remaining notes are on the crystal's structure and ground state.", "The crystal's relaxation began in space group R-3m with 12 atoms in the primitive cell, and didn't keep that symmetry.", "The magnetic order is undecided, since the lowest states are too close to rank with confidence."]}, "run_times": {"this_property": ["r²SCAN+U single point, 2 runs (12 atoms, 64 k-points, spin-polarised): 58 s to 1.7 min each on 4 vCPUs (Intel Xeon).", "r²SCAN+U single point, 14 runs (24 atoms, spin-polarised): from 13 s (36 k-points) to 68 s (30 k-points) on 16 vCPUs, summing to 8.2 min.", "UppASD, classical Heisenberg Monte Carlo temperature scan with the model's ground state and spin waves (2 spins and 12 couplings per cell, supercells of some thousands of spins): 27 s on 16 vCPUs (AMD EPYC).", "Together these used 2.5 vCPU-hours."]}}